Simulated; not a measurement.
{"formula": "K2ZrAs2O6", "space_group": "P-3m1", "property": "Bader charges", "method": {"name": "r²SCAN, with Bader's analysis of the density", "program": "our DFT code", "known_error": "In our tests on over 100 crystals, our DFT code's and VASP's mean charges of an element differed by 0.01 e in the median, and by about 0.3 e at most, in perchlorates, where our DFT code's match a calculation with all the electrons."}, "notes": ["A Bader charge is not an oxidation state: in a salt it's usually smaller, and in an alloy it also counts how the atoms share the space.", "Our own script averages the atoms' charges, and gives any maximum of the density on a bond between two like atoms of a non-metal or metalloid to those atoms.", "The remaining notes are on the crystal's structure and ground state.", "The gap in r²SCAN is typically 20 to 30% too narrow, by our tests."], "structure": {"cell": {"a": 5.7, "c": 6.926}, "sites": [["K", "2d", "1/3", "2/3", 0.1905], ["Zr", "1a", 0, 0, 0], ["As", "2d", "1/3", "2/3", 0.7113], ["O", "6i", 0.1762, 0.8238, 0.8322]], "relaxed_in": "r²SCAN", "starting_structure": "a calculated one from the Alexandria database"}, "values": {"mean_charges_e": {"K": 0.85, "Zr": 2.72, "As": 1.74, "O": -1.31}, "mean_basin_volumes_Å3": {"K": 18.5, "Zr": 10.2, "As": 21.6, "O": 15.8}}, "ground_state": {"method": "r²SCAN", "program": "our DFT code", "energy_above_hull_meV_per_atom": 21, "magnetic_order": "none"}, "notes_on_the_results": {"notes": ["The basins leave out 5% of the cell, where the density is under 0.001 electrons per bohr³.", "The remaining notes are on the crystal's structure and ground state.", "The crystal's relaxation began in space group C2/m with 11 atoms in the primitive cell, and ended within 0.03 Å of the higher symmetry of space group P-3m1."]}, "run_times": {"this_property": ["Our DFT code, r²SCAN single point with Bader charges (11 atoms, 192 k-points): 38 s on 4 vCPUs (Intel Xeon)."]}}